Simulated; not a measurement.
{"material": "amorphous Si₅₉H₃₄C₇ at 2.000 g/cm³", "nominal_atomic_percent": {"C": 7.0, "H": 34.0, "Si": 59.0}, "how_its_cells_were_made": "Learned potentials (NEPs) cooled 6 melts of about 129 atoms (starting temperature 2200 to 2400 K) at 5.1 to 21 K/ps, at the stated density. Of several coolings of each, the amorphous one of lowest energy was annealed by the learned potential PET-MAD. The amorphous ones were 6 from NEP89. VASP, in r²SCAN+rVV10 without spin, then relaxed each glass's atoms at 0 K. Springs hindered gas molecules from forming while it was hot. The density is an input. So fast a quench leaves far more dangling bonds than a real film has, and the composition may really crystallise or unmix.", "caution": "Some of these results are doubtful; see the notes after them.", "remarks": ["Some of these results are doubtful; see the notes after them."], "cell": "Number 4 of 6. One cell's values scatter about the glass's.", "atoms_in_the_cell": {"C": 9, "H": 44, "Si": 76}, "structure": {"method": "A learned potential's quench, last relaxed in r²SCAN+rVV10 by our DFT code.", "cubic_cell_side_angstrom": 12.383, "positions_angstrom": {"C": [[2.53, 3.99, 6.29], [2.92, 5.4, 5.9], [6.71, 2.39, 9.75], [4.57, 5.89, 11.0], [7.1, 1.34, 5.44], [3.57, 3.38, 7.21], [7.07, 2.99, 2.69], [5.72, 3.65, 3.03], [6.28, 5.04, 6.93]], "H": [[2.19, 5.88, 5.24], [5.63, 3.91, 4.09], [7.31, 5.4, 6.93], [3.33, 6.85, 0.93], [5.57, 4.57, 2.47], [5.03, 0.75, 7.92], [7.83, 11.96, 9.99], [8.06, 1.32, 5.95], [3.85, 4.3, 0.96], [3.49, 5.98, 11.08], [3.21, 2.48, 7.72], [9.85, 4.42, 7.65], [4.83, 7.46, 5.64], [5.03, 6.83, 11.31], [2.48, 3.39, 5.37], [4.45, 0.11, 5.76], [4.09, 2.24, 4.73], [4.85, 5.66, 9.98], [5.6, 5.88, 6.91], [6.55, 0.46, 5.76], [6.12, 1.82, 10.47], [4.08, 3.5, 9.95], [7.82, 3.16, 7.45], [6.52, 3.45, 9.87], [4.92, 5.09, 11.66], [7.45, 7.37, 6.25], [6.72, 8.31, 1.1], [4.47, 3.09, 6.66], [6.9, 6.14, 9.24], [7.77, 2.19, 9.91], [3.88, 5.41, 5.38], [6.55, 2.22, 5.78], [7.41, 5.04, 11.19], [6.68, 3.73, 0.04], [1.42, 6.98, 2.86], [6.11, 4.44, 7.82], [3.88, 5.8, 3.03], [6.45, 6.34, 4.55], [6.12, 4.42, 6.05], [4.32, 7.26, 8.48], [4.87, 3.01, 2.78], [6.44, 2.08, 8.75], [3.87, 4.1, 7.97], [3.03, 6.03, 6.79]], "Si": [[7.29, 10.37, 6.76], [5.66, 10.42, 1.97], [1.61, 8.73, 12.38], [12.0, 10.06, 11.83], [3.13, 9.29, 10.53], [11.19, 6.7, 4.77], [1.75, 12.05, 1.88], [4.05, 12.02, 8.11], [0.68, 0.31, 9.59], [10.39, 1.02, 4.03], [9.62, 9.77, 11.24], [11.2, 1.69, 9.91], [4.26, 6.89, 2.09], [9.83, 3.25, 4.78], [4.92, 8.48, 9.12], [1.01, 4.5, 9.29], [0.25, 1.65, 4.24], [2.66, 3.59, 0.39], [1.91, 8.76, 6.6], [2.89, 1.31, 0.72], [8.89, 7.57, 10.95], [8.48, 4.23, 3.13], [9.23, 3.21, 7.03], [0.03, 10.48, 9.58], [8.65, 1.01, 0.27], [9.22, 11.6, 7.57], [2.72, 3.21, 10.44], [5.65, 11.32, 12.07], [4.01, 9.02, 3.1], [8.06, 8.22, 7.31], [9.23, 7.83, 4.11], [7.93, 11.51, 11.42], [5.37, 0.15, 2.87], [12.01, 11.83, 0.98], [11.76, 10.23, 5.11], [7.22, 1.31, 3.56], [5.0, 10.04, 7.26], [12.35, 7.33, 2.89], [1.75, 0.21, 7.53], [5.19, 1.0, 0.73], [4.03, 8.71, 5.52], [3.94, 0.79, 4.53], [7.13, 7.61, 9.36], [7.54, 6.35, 3.53], [0.55, 6.73, 9.89], [6.53, 6.87, 1.47], [11.29, 3.63, 0.13], [11.81, 4.51, 5.09], [10.59, 6.43, 9.64], [6.95, 2.52, 0.85], [9.67, 4.91, 1.2], [0.76, 3.92, 7.0], [1.99, 9.74, 2.03], [10.33, 1.3, 7.81], [0.52, 6.65, 12.27], [9.91, 8.84, 2.09], [11.98, 9.88, 2.78], [11.29, 4.09, 10.19], [11.99, 8.21, 6.24], [7.98, 5.88, 12.28], [10.91, 6.93, 1.11], [8.05, 10.36, 2.4], [1.37, 10.95, 5.96], [0.13, 1.71, 6.65], [8.29, 9.94, 4.67], [3.93, 11.49, 10.41], [0.75, 4.56, 1.17], [10.25, 10.03, 8.96], [8.9, 0.17, 2.42], [10.89, 1.31, 12.24], [1.0, 3.8, 3.46], [1.84, 12.38, 4.16], [2.47, 0.87, 10.88], [1.52, 8.76, 8.95], [9.91, 11.49, 5.35], [10.31, 7.95, 7.85]]}}, "density": {"method": "It's an input.", "g_per_cm3": 2.0}, "pressure": {"method": "The static pressure at that density, in r²SCAN+rVV10 by our DFT code.", "known_error": "It was within 1.5 GPa of VASP's in 19 films. It depends on the quench, and isn't a prediction of a deposited film's stress.", "gpa": 1.4}, "thermal_conductivity": {"method": "Calculated by the harmonic theory of Allen and Feldman, in r²SCAN+rVV10 without spin, by our plane-wave PAW DFT code. That relaxed the cell's atoms again at its volume, to 0.003 eV/Å, and found its force constants by perturbation theory, at 500 eV and the k-point (¼, ¼, ¼). They were interpolated to 4×4×4 wavevectors. The long-ranged forces of the Born charges are left out in this cell, where the filled and empty levels at that k-point, which may be a defect's, lie within 0.5 eV, and the levels there are smeared by 0.05 eV. A mode's diffusivity sums its couplings to the others by the heat flux, and we gave that sum's delta function a Gaussian's standard deviation of 1.1 meV, which is four spacings of the lower half of the modes. The modes have Bose–Einstein statistics, and the structure is frozen at every temperature. Anharmonicity, the long free paths of sound waves, any electrons' heat and a film's interfaces are left out.", "known_error": "It failed its check, and can read far too low. For 17 films of silicon nitride, silicon and carbon at room temperature, it gave a median 0.7 of the measured value, and 0.4 to 1.0 for eight in ten. It told them apart no better than one constant does. Hydrogenated silicon came out at a third of the measured value, and a bulk diamond-like carbon at under a tenth. Three carbon films read 0.8 to 1.5 at room temperature, and 0.4 to 0.9 at 100 K.", "at_300_k_w_per_m_k": 0.565, "along_x_y_and_z_at_300_k_w_per_m_k": [0.545, 0.578, 0.57], "by_temperature_w_per_m_k": {"100 K": 0.357, "150 K": 0.455, "200 K": 0.51, "250 K": 0.544, "300 K": 0.565, "400 K": 0.588, "500 K": 0.6, "600 K": 0.607}}, "notes_on_the_results": {"caution": ["Some or all of this glass's cells have partly unmixed, into domains about as wide as a cell. So the values can depend on the cell's size, and needn't be a uniform glass's."], "remarks": ["The cells together hold free molecules, which a real film might lose: 2 C2H6, 16 CH4."]}, "run_times": ["r²SCAN+rVV10 relaxation, perturbation theory and Allen–Feldman sums in our DFT code (129 atoms): 2,035 s on 16 vCPUs (AMD EPYC)."]}